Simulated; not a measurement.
{"material": "amorphous SiO₂", "defect": "Ti in place of Si", "method": "These results are calculated by density functional theory, in the hybrid HSE06 unless a key names another functional. The film is modelled by 6 periodic cells, with no surface, which were chosen from 12 for a low energy, a wide gap and few dangling bonds. First the learned potential PET-MAD-S 1.6 quenched them from the melt at about 80 K/ps, with springs to keep hot anions from pairing. r²SCAN then aged each by keeping whichever of over 100 local disturbances lowered it, and r²SCAN+rVV10 relaxed it to zero stress. Plain r²SCAN then relaxed its atoms once more. Each site is a random Si atom of a cell. The film only relaxes about the defect, and isn't melted or annealed with it, so an impurity that was there during growth may be bonded otherwise. Our plane-wave PAW DFT code relaxed each charge at fixed volume and spin, first in r²SCAN (500 eV) from distorted starts and from the neighbouring charges' structures, and then in HSE06 (450 eV) from the best of those, at the k-point (¼, ¼, ¼), with Γ too for the band edges. Spin–orbit coupling and zero-point motion are left out. Charged cells have Kumagai and Oba's correction, and vertical levels that of Gake et al., both in our own code, with the film's dielectric constants from perturbation theory in r²SCAN, at Γ in one to three of its cells.", "known_error": "In our tests, mostly on vacancies, H and main-group guests in oxides and nitrides, a site's thermodynamic level in HSE06 moved by 0.05 eV in VASP at the same structures (root mean square), by 0.2 in a cell four times as large, and by 0.2 with 60% more starts, which moved a mean of six sites by 0.1. Most hardly moved, and a few by 1 eV or more. Those starts moved HSE06's vertical levels by 0.4 eV, and formation energies in both HSE06 and r²SCAN by 0.2, apart from two sites in Si₃N₄. Where we compared them, HSE06's gaps of such cells lay from about 1.5 eV under measured ones (SiO₂ and AlN) to about 1 over (Nb₂O₅), so whether a level near an edge is in a real film's gap isn't settled.", "check_against_measurements": "In HSE06, eleven vertical levels in amorphous oxides were 0.9 eV from measured absorption, photoemission and detrapping energies (root mean square), which misses our bar of 0.6, though an absorption also has the attraction that these leave out. The error in a change was 1.2 eV, against 2.1 for predicting none. HSE06's thermodynamic levels in two silicate glasses failed against redox potentials in melts: under 80% of pairs were in order, and changes were worse than predicting none. A melt compensates each charge and these cells don't, and the errors follow the defect's charge, by about 1 eV for each unit.", "warnings": ["Some of these results are doubtful; see the notes after them."], "definitions": "A level is the Fermi level at which two relaxed charges are equal in energy, whatever barrier lies between them. A vertical level keeps the atoms of its first charge, and has no attraction between electron and hole. Each method's edges are its own highest filled and lowest empty levels of the same cell with nothing added. They can be tail states, and they and the film's own traps can lie on the miscoordinated atoms that a fast quench leaves. U is the level at which a charge gains an electron less that at which it loses one. It is given only at sites where every carrier is on or beside the defect, and the spin on the Ti changes in both steps with no bond between anions made or broken, so its mean needn't be the difference of the mean levels. A carrier counts as spread if under about half of it lies in a sphere of 15 atoms' volume. So small a cell can't hold a shallow, hydrogen-like state. A state with no unpaired electron is spin-restricted. Each method has its own state of each charge, which is the lowest that it found, except that one with a spread carrier has to be 0.7 eV lower to count, and one with a carrier trapped elsewhere 0.5 eV. Charges that weren't tried can be lower, as the film itself can trap further carriers. A bond is any contact within 0.45 Å of the covalent radii's sum that no third atom bridges at over 80°. Formation energies have the Fermi level at the method's own valence edge, and exchange atoms with ω-Ti and Si. They leave out what the glass itself gained, where undoing the defect shows a gain. If the Ti held all the change, its formal valence would be the charge plus 4. An atom's spin or share is that in its Voronoi cell.", "charges_tried": ["+1", "0", "−1", "−2"], "site": "1 of 6", "place_angstrom": [9.66, 5.68, 1.75], "bonds_of_the_Si_that_was_there_in_r2scan": "O at 1.59, O at 1.61, O at 1.62, O at 1.62 Å", "the_host_cells_atoms_by_number_of_bonds_in_r2scan": {"O": {"2": 72}, "Si": {"4": 36}}, "structure_before_relaxing_made_from_the_r2scan_host": {"lattice_angstrom": [[11.376, -0.183, 0.083], [-0.183, 11.779, 0.377], [0.083, 0.377, 11.96]], "positions_angstrom": {"O1": [1.97, 9.82, 11.91], "O2": [2.3, 9.64, 4.19], "O3": [10.48, 2.21, 10.49], "O4": [1.3, 4.61, 3.98], "O5": [5.87, 3.27, 6.01], "O6": [4.55, 8.43, 3.78], "O7": [4.61, 11.02, 4.01], "O8": [11.03, 9.3, 10.87], "O9": [1.16, 7.24, 3.78], "O10": [1.61, 10.75, 9.49], "O11": [3.93, 6.27, 11.7], "O12": [4.97, 10.13, 6.44], "O13": [10.45, 5.49, 7.13], "O14": [9.49, 6.19, 12.12], "O15": [6.29, 6.56, 4.25], "O16": [8.74, 8.62, 4.32], "O17": [3.85, 6.69, 9.14], "O18": [0.23, 9.35, 2.57], "O19": [5.28, 1.68, 1.22], "O20": [6.49, 10.69, 10.13], "O21": [9.2, 9.83, 6.56], "O22": [8.81, 4.47, 2.39], "O23": [4.32, 10.02, 8.95], "O24": [0.41, 2.1, 4.07], "O25": [6.4, 5.69, 6.76], "O26": [2.71, 11.08, 7.15], "O27": [5.01, 6.68, 1.91], "O28": [6.47, 3.86, 8.61], "O29": [10.86, 10.85, 0.69], "O30": [0.01, 9.15, 5.22], "O31": [6.12, 5.9, 10.27], "O32": [1.33, 6.48, 8.06], "O33": [1.57, 1.25, 7.79], "O34": [4.58, 4.18, 1.63], "O35": [8.68, 10.7, 11.4], "O36": [2.53, 0.57, 12.23], "O37": [7.26, 2.81, 3.79], "O38": [0.4, 1.68, 1.44], "O39": [8.39, 0.94, 9.36], "O40": [8.34, 3.88, 6.79], "O41": [9.13, 7.06, 2.36], "O42": [0.98, 3.34, 6.29], "O43": [11.14, 4.56, 11.08], "O44": [3.51, 9.99, 1.9], "O45": [5.22, 8.38, 10.73], "O46": [10.27, 3.97, 5.01], "O47": [10.62, 11.44, 3.35], "O48": [2.98, 8.46, 7.41], "O49": [6.85, 8.41, 2.46], "O50": [8.49, 4.7, 10.19], "O51": [8.59, 6.02, 5.35], "O52": [1.84, 8.19, 9.87], "O53": [10.85, 8.11, 7.69], "O54": [10.34, 6.46, 9.56], "O55": [6.0, 0.86, 5.24], "O56": [10.48, 1.89, 7.87], "O57": [2.49, 5.82, 1.98], "O58": [6.36, 3.37, 11.1], "O59": [7.77, 2.43, 1.17], "O60": [2.82, 2.29, 1.79], "O61": [9.56, 1.97, 2.91], "O62": [0.11, 10.85, 7.28], "O63": [9.08, 9.69, 2.03], "O64": [10.58, 11.65, 9.97], "O65": [0.95, 3.55, 8.92], "O66": [7.04, 0.82, 11.59], "O67": [11.23, 5.51, 2.11], "O68": [4.67, 2.54, 3.69], "O69": [4.29, 10.86, 11.42], "O70": [7.08, 10.49, 5.05], "O71": [1.66, 2.88, 11.32], "O72": [7.17, 8.11, 6.27], "Si73": [8.43, 8.43, 2.76], "Si74": [10.99, 1.27, 2.9], "Si75": [2.52, 7.44, 8.6], "Si76": [9.83, 5.47, 10.72], "Si77": [10.29, 10.69, 11.25], "Si78": [1.83, 1.63, 0.7], "Si79": [5.08, 9.95, 10.34], "Si80": [6.75, 4.14, 7.05], "Si81": [5.96, 2.37, 4.67], "Si82": [9.43, 4.84, 6.08], "Si83": [3.73, 9.78, 3.46], "Si84": [5.6, 11.08, 5.29], "Si85": [8.33, 2.94, 2.59], "Si86": [7.11, 6.62, 5.65], "Si87": [11.09, 6.58, 8.14], "Si88": [2.96, 10.51, 0.49], "Si89": [1.41, 11.43, 8.04], "Si90": [4.35, 2.66, 2.11], "Si91": [10.75, 9.39, 6.72], "Si92": [0.4, 3.38, 10.44], "Si93": [3.75, 9.9, 7.46], "Si94": [4.8, 6.82, 10.46], "Si95": [0.4, 3.55, 4.8], "Si96": [1.25, 9.54, 10.5], "Si97": [0.92, 8.83, 3.95], "Si98": [9.98, 1.26, 9.28], "Si99": [6.57, 1.88, 0.26], "Si100": [1.19, 5.85, 2.94], "Si101": [0.66, 2.57, 7.66], "Si102": [8.03, 9.31, 5.59], "Si103": [5.67, 7.51, 3.1], "Si104": [7.53, 11.69, 10.82], "Si105": [10.56, 10.31, 2.19], "Si106": [3.94, 5.63, 1.33], "Si107": [6.88, 4.48, 10.05], "Ti108": [9.66, 5.68, 1.75]}}, "gap_in_hse06_ev": 7.56, "gap_in_r2scan_ev": 6.42, "levels": [{"charges": "+1/0", "above_valence_edge_in_hse06_ev": -0.08, "below_conduction_edge_in_hse06_ev": 7.65, "notes_on_hse06": ["Here it lies below the valence edge, so charge +1 is at best metastable.", "Here the spin changes on the atoms beside the Ti, and hardly on the Ti itself."]}, {"charges": "0/−1", "above_valence_edge_in_hse06_ev": 6.13, "below_conduction_edge_in_hse06_ev": 1.43, "above_valence_edge_in_r2scan_ev": 5.53}, {"charges": "−1/−2", "above_valence_edge_in_hse06_ev": 8.92, "below_conduction_edge_in_hse06_ev": -1.36, "above_valence_edge_in_r2scan_ev": 7.74, "notes_on_hse06": ["Here it lies above the conduction edge, so charge −2 is at best metastable."]}], "vertical_levels": [{"from_charge": "+1", "to_charge": "0", "above_valence_edge_in_hse06_ev": 1.28, "below_conduction_edge_in_hse06_ev": 6.29}, {"from_charge": "0", "to_charge": "−1", "above_valence_edge_in_hse06_ev": 7.62, "below_conduction_edge_in_hse06_ev": -0.06, "notes_on_hse06": ["Here it lies within the conduction band."]}, {"from_charge": "−1", "to_charge": "0", "above_valence_edge_in_hse06_ev": 4.63, "below_conduction_edge_in_hse06_ev": 2.93}, {"from_charge": "−2", "to_charge": "−1", "above_valence_edge_in_hse06_ev": 7.62, "below_conduction_edge_in_hse06_ev": -0.05, "notes_on_hse06": ["Here it lies within the conduction band."]}], "u_by_charge_in_hse06_ev": {"−1": 2.79}, "states_in_hse06": [{"charge": "+1", "unpaired_electrons": 1, "carriers": "on or beside the defect", "correction_included_in_hse06_ev": 0.47, "bonds_of_the_added_Ti": "O at 1.73, O at 1.76, O at 1.77, O at 1.99 Å", "atoms_with_most_spin": [{"atom": "O22", "spin": 0.75, "from_the_added_atom_angstrom": 2.0, "bonds": "Si at 1.69, Ti at 1.99 Å"}, {"atom": "O59", "spin": 0.15, "from_the_added_atom_angstrom": 3.9, "bonds": "Si at 1.60, Si at 1.65 Å"}], "other_minima": [{"uncorrected_energy_over_this_in_hse06_ev": 0.08, "unpaired_electrons": 1}, {"uncorrected_energy_over_this_in_hse06_ev": 0.21, "unpaired_electrons": 1}], "unpaired_electrons_tried_in_either_method": [1], "starts": {"HSE06": 3, "r²SCAN": 9}, "largest_force_ev_per_angstrom": 0.028, "relaxed_positions_of_atoms_that_moved_over_0.15_angstrom": {"O2": [2.25, 9.81, 4.12], "O6": [4.31, 8.41, 3.51], "O9": [1.29, 7.32, 3.88], "O12": [4.89, 9.95, 6.37], "O13": [10.46, 5.64, 6.94], "O14": [9.37, 6.23, 11.96], "O15": [6.18, 6.78, 4.33], "O22": [8.67, 4.25, 2.46], "O24": [0.45, 2.22, 3.98], "O27": [5.24, 6.62, 1.88], "O36": [2.51, 0.7, 11.98], "O37": [7.23, 2.44, 3.83], "O41": [8.97, 7.26, 2.3], "O44": [3.45, 10.31, 1.86], "O47": [10.88, 11.44, 3.37], "O49": [6.75, 8.64, 2.54], "O51": [8.49, 6.01, 5.22], "O54": [10.21, 6.47, 9.4], "O55": [5.78, 0.78, 5.4], "O57": [2.66, 5.9, 2.11], "O61": [9.58, 1.77, 2.89], "O63": [9.03, 9.92, 2.2], "O67": [11.39, 5.63, 2.19], "O70": [7.08, 10.53, 5.22], "O71": [1.66, 3.07, 11.31], "O72": [7.24, 8.11, 6.41], "Si73": [8.33, 8.65, 2.84], "Si76": [9.76, 5.48, 10.56], "Si81": [5.86, 2.24, 4.73], "Si85": [8.28, 2.62, 2.66], "Si88": [2.94, 10.63, 0.39], "Si100": [1.36, 5.95, 3.04]}}, {"charge": "0", "unpaired_electrons": 0, "lowest_of_the_charges_tried_at_fermi_levels": "below 6.13 eV", "formation_energy_in_r2scan_ev": -0.51, "bonds_of_the_added_Ti": "O at 1.76, O at 1.79, O at 1.80, O at 1.81 Å", "unpaired_electrons_tried_in_either_method": [0], "starts": {"HSE06": 1, "r²SCAN": 8}, "largest_force_ev_per_angstrom": 0.031, "relaxed_positions_of_atoms_that_moved_over_0.15_angstrom": {"O2": [2.24, 9.81, 4.13], "O4": [1.37, 4.71, 4.08], "O6": [4.33, 8.39, 3.64], "O9": [1.27, 7.33, 3.86], "O13": [10.47, 5.6, 7.0], "O14": [9.38, 6.24, 11.96], "O15": [6.22, 6.73, 4.32], "O22": [8.7, 4.35, 2.46], "O24": [0.47, 2.21, 3.99], "O27": [5.18, 6.66, 1.89], "O36": [2.53, 0.65, 12.08], "O37": [7.23, 2.55, 3.78], "O41": [8.93, 7.26, 2.3], "O44": [3.5, 10.18, 1.87], "O47": [10.8, 11.48, 3.38], "O49": [6.72, 8.66, 2.59], "O54": [10.25, 6.46, 9.44], "O55": [5.83, 0.82, 5.35], "O57": [2.64, 5.89, 2.11], "O63": [9.0, 9.92, 2.19], "O67": [11.37, 5.62, 2.2], "O70": [7.09, 10.54, 5.22], "Si73": [8.31, 8.63, 2.84], "Si85": [8.3, 2.79, 2.6], "Si100": [1.32, 5.94, 3.03]}}, {"charge": "−1", "unpaired_electrons": 1, "carriers": "on or beside the defect", "lowest_of_the_charges_tried_at_fermi_levels": "above 6.13 eV", "formation_energy_in_r2scan_ev": 5.02, "correction_included_in_hse06_ev": 0.36, "bonds_of_the_added_Ti": "O at 1.88, O at 1.90, O at 1.91, O at 1.92 Å", "atoms_with_most_spin": [{"atom": "Ti108", "spin": 0.89}], "unpaired_electrons_tried_in_either_method": [1], "starts": {"HSE06": 2, "r²SCAN": 13}, "largest_force_ev_per_angstrom": 0.016, "relaxed_positions_of_atoms_that_moved_over_0.15_angstrom": {"O2": [2.32, 9.84, 4.14], "O4": [1.48, 4.8, 4.22], "O6": [4.36, 8.45, 3.42], "O7": [4.75, 10.98, 3.96], "O9": [1.37, 7.39, 3.89], "O12": [4.85, 9.97, 6.34], "O13": [10.41, 5.64, 7.03], "O14": [9.07, 6.17, 11.91], "O15": [6.21, 6.83, 4.3], "O22": [8.66, 4.31, 2.55], "O24": [0.54, 2.35, 3.9], "O27": [5.29, 6.64, 1.84], "O28": [6.37, 3.81, 8.48], "O36": [2.51, 0.74, 11.92], "O37": [7.22, 2.4, 3.75], "O38": [0.39, 1.78, 1.29], "O41": [9.19, 7.56, 2.04], "O43": [10.99, 4.67, 10.97], "O44": [3.46, 10.41, 1.85], "O47": [11.01, 11.57, 3.4], "O49": [6.82, 8.69, 2.5], "O50": [8.43, 4.63, 9.91], "O54": [10.17, 6.54, 9.46], "O55": [5.8, 0.79, 5.39], "O57": [2.74, 5.91, 2.2], "O59": [7.8, 2.28, 1.14], "O63": [9.03, 10.15, 2.39], "O67": [11.45, 5.58, 2.29], "O70": [7.09, 10.52, 5.24], "O71": [1.63, 3.11, 11.25], "O72": [7.26, 8.1, 6.41], "Si73": [8.42, 8.7, 2.77], "Si74": [11.11, 1.39, 2.83], "Si76": [9.63, 5.52, 10.6], "Si78": [1.82, 1.76, 0.55], "Si81": [5.9, 2.23, 4.64], "Si83": [3.72, 9.92, 3.34], "Si85": [8.31, 2.78, 2.59], "Si88": [2.95, 10.68, 0.38], "Si92": [0.31, 3.51, 10.39], "Si95": [0.49, 3.68, 4.8], "Si100": [1.37, 5.97, 3.08], "Si103": [5.69, 7.65, 3.01], "Si105": [10.62, 10.42, 2.32], "Si106": [4.1, 5.65, 1.4], "Si107": [6.83, 4.41, 9.93]}}, {"charge": "−2", "unpaired_electrons": 2, "carriers": "on or beside the defect", "formation_energy_in_r2scan_ev": 12.76, "correction_included_in_hse06_ev": 1.57, "bonds_of_the_added_Ti": "O at 2.04, O at 2.04, O at 2.04, O at 2.04 Å", "atoms_with_most_spin": [{"atom": "Ti108", "spin": 1.68}], "other_minima": [{"uncorrected_energy_over_this_in_hse06_ev": 0.13, "unpaired_electrons": 0}, {"uncorrected_energy_over_this_in_hse06_ev": 0.38, "unpaired_electrons": 0}], "unpaired_electrons_tried_in_either_method": [0, 2], "starts": {"HSE06": 3, "r²SCAN": 21}, "largest_force_ev_per_angstrom": 0.014, "relaxed_positions_of_atoms_that_moved_over_0.15_angstrom": {"O2": [2.32, 9.86, 4.12], "O4": [1.57, 4.84, 4.32], "O5": [5.92, 3.24, 5.86], "O6": [4.34, 8.45, 3.37], "O7": [4.77, 10.96, 3.95], "O9": [1.39, 7.4, 3.88], "O12": [4.82, 9.92, 6.32], "O13": [10.42, 5.66, 7.02], "O14": [8.97, 6.23, 11.87], "O15": [6.21, 6.86, 4.27], "O17": [3.75, 6.6, 9.21], "O22": [8.5, 4.3, 2.76], "O24": [0.6, 2.41, 3.85], "O27": [5.33, 6.67, 1.81], "O28": [6.38, 3.82, 8.45], "O30": [0.12, 9.25, 5.29], "O31": [6.05, 5.8, 10.18], "O34": [4.71, 4.18, 1.72], "O36": [2.52, 0.78, 11.89], "O37": [7.22, 2.18, 3.75], "O38": [0.4, 1.81, 1.26], "O41": [9.18, 7.78, 1.81], "O43": [10.97, 4.7, 10.94], "O44": [3.46, 10.46, 1.85], "O47": [11.08, 11.62, 3.41], "O48": [2.89, 8.43, 7.53], "O49": [6.78, 8.78, 2.51], "O50": [8.45, 4.63, 9.85], "O54": [10.15, 6.56, 9.45], "O55": [5.71, 0.75, 5.44], "O57": [2.79, 5.92, 2.24], "O58": [6.44, 3.29, 10.99], "O60": [2.85, 2.36, 1.63], "O63": [9.0, 10.3, 2.5], "O64": [10.61, 11.63, 10.14], "O67": [11.49, 5.46, 2.36], "O68": [4.62, 2.4, 3.64], "O70": [7.08, 10.52, 5.27], "O71": [1.63, 3.15, 11.23], "O72": [7.28, 8.1, 6.39], "Si73": [8.41, 8.79, 2.7], "Si74": [11.14, 1.43, 2.82], "Si76": [9.59, 5.56, 10.62], "Si77": [10.29, 10.64, 11.4], "Si78": [1.83, 1.8, 0.52], "Si81": [5.89, 2.17, 4.65], "Si83": [3.72, 9.92, 3.33], "Si85": [8.29, 2.77, 2.65], "Si88": [2.94, 10.71, 0.37], "Si92": [0.3, 3.55, 10.38], "Si95": [0.54, 3.71, 4.81], "Si100": [1.4, 5.95, 3.1], "Si103": [5.71, 7.69, 2.98], "Si105": [10.6, 10.46, 2.37], "Si106": [4.13, 5.66, 1.42], "Si107": [6.86, 4.41, 9.9], "Ti108": [9.55, 5.78, 1.83]}}], "notes_on_the_results": {"warnings": ["HSE06 often shares a hole between two O in silica, as at five of our six sites of Al there, where spin resonance finds it on one."]}}